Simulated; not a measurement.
{"formula": "HfZn2", "space_group": "Fd-3m", "property": "relaxed structure and ground state", "method": {"name": "r²SCAN0", "program": "dft", "in_general": "The crystal is relaxed with density functional theory in a plane-wave PAW code, using r²SCAN0, a hybrid of r²SCAN with a quarter of exact exchange, with spin. DFT starts from a learned potential's guess (PET-MAD or PET-OMat) where that lies near the starting structure, and from the starting structure too where the guess goes far. A few collinear magnetic orders are tried wherever a moment survives, and the relaxation keeps the starting symmetry unless such an order lowers it. All this is at 0 K, for perfectly ordered crystals, without zero-point energy, spin–orbit coupling, a Hubbard U or long-range dispersion forces. Here r²SCAN relaxes each crystal first and searches its magnetic orders. r²SCAN0 then relaxes it again on a coarser k-mesh, and its energy is corrected to the usual mesh by the change that r²SCAN shows between the two. In HSE06, where we tested it, that leaves an error of about 2 meV per atom in an insulator, and up to 20 in a metal. Where both functionals give a crystal no moments and a gap of over 0.15 eV, and r²SCAN shows that the coarser mesh displaces its structure, that is corrected in the same way.", "caveats": ["In a magnetic alloy or element, r²SCAN0 has several states of the d orbitals, and one of lower symmetry may lie below this one. In our tests in HSE06 one did in four of eight such metals, by 0.04 to 0.21 eV per atom."]}, "notes": ["In a magnetic alloy or element, r²SCAN0 has several states of the d orbitals, and one of lower symmetry may lie below this one. In our tests in HSE06 one did in four of eight such metals, by 0.04 to 0.21 eV per atom.", "r²SCAN0 began from r²SCAN's result, and ran on a coarser k-mesh. Its energy is corrected to the usual mesh by the change that r²SCAN shows between the two, which in a metal leaves it uncertain by 5 to 20 meV per atom."], "values": {"volume_Å3_per_atom": 16.33, "density_g_per_cm3": 10.48, "formation_energy_eV_per_atom": -0.303, "band_gap_eV": 0.0, "magnetic_order": "ferromagnetic", "net_spin_moment_μB_per_formula_unit": 1.25, "largest_atomic_spin_moment_μB": 0.71}, "structure": {"origin_choice": 2, "cell": {"a": 7.319}, "sites": [["Hf", "8a", 0.125, 0.125, 0.125], ["Zn", "16d", 0.5, 0.5, 0.5]], "relaxed_in": "r²SCAN0", "starting_structure": "a measured one from the Crystallography Open Database", "before_relaxation": {"space_group": "Fd-3m", "origin_choice": 2, "cell": {"a": 7.32}, "sites": [["Hf", "8a", 0.125, 0.125, 0.125], ["Zn", "16d", 0.5, 0.5, 0.5]]}}, "measured": ["Measured at an unlisted temperature: a = 7.320 Å (Zeitschrift für Naturforschung B 36, 1547, 1981; COD 7221109). The relaxed volume is the same."], "notes_on_the_results": {"notes": ["Relaxed HfZn₂: space group Fd-3m, 6 atoms in the primitive cell, 16.33 Å³ per atom, 10.48 g/cm³", "Neighbours: Hf has 12 Zn at 3.03 Å and 4 Hf at 3.17 Å. Zn has 6 Zn at 2.59 Å and 6 Hf at 3.03 Å [icosahedron].", "Formation energy: −0.303 eV per atom, from hcp Hf (space group P6_3/mmc) and hcp Zn (space group P6_3/mmc).", "Magnetism: ferromagnetic, with a net moment of 1.25 μB per formula unit (μ₀M = 0.297 T). The moments within atomic spheres, whose radii are about 0.4 of each atom's shortest bond and so grow with it, are Hf 0.71 μB. This order is the lowest that a search in r²SCAN found from seven collinear starts. In r²SCAN itself, the best order with opposed spins lies 40 meV per Hf above parallel spins.", "r²SCAN had relaxed the crystal to 16.12 Å³ per atom.", "Band gap (r²SCAN0): none, so it is a metal."]}, "run_times": {"this_calculation": ["r²SCAN single point, 14 runs: from 7 s (6 atoms, 7×7×7 k-mesh, light settings) to 97 s (12 atoms, 64 k-points, spin-polarised) on 4 vCPUs (Intel Xeon), summing to 8.8 min.", "r²SCAN single point, 4 runs (spin-polarised): from 19 s (24 atoms, 108 k-points, light settings) to 58 s (24 atoms, 240 k-points) on 16 vCPUs (AMD EPYC), summing to 2.2 min.", "r²SCAN relaxation (6 atoms, 432 k-points, spin-polarised, 4 steps): 55 s on 4 vCPUs (Intel Xeon).", "r²SCAN relaxation, 2 runs (spin-polarised): 42 s (12 atoms, 196 k-points, 7 steps) and 2.8 min (24 atoms, 108 k-points, 6 steps) on 16 vCPUs (AMD EPYC).", "r²SCAN0 single point, 2 runs (spin-polarised): 59 s (6 atoms, 128 k-points) and 6.5 min (12 atoms, 64 k-points) on 16 vCPUs (AMD EPYC).", "r²SCAN0 relaxation, 2 runs (spin-polarised): 3.8 min (6 atoms, 128 k-points, 4 steps) and 18 min (12 atoms, 64 k-points, 5 steps) on 16 vCPUs (AMD EPYC).", "Together these used 9.9 vCPU-hours."]}}